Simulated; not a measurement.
{"formula": "SiO2", "space_group": "I4/mmm", "property": "effective masses", "method": {"name": "r²SCAN without spin–orbit coupling or phonons, as the bare bands' conductivity masses, averaged over each edge's carriers at 300 K", "program": "The DFT code and BoltzTraP2 26.3.1", "known_error": "We have no test on bands as narrow as its holes', whose masses depend strongly on the functional, and whose real carriers often hop as small polarons, while in our tests the electrons' masses of 12 semiconductors were 8% off HSE06's."}, "notes": ["A carrier's mass is the harmonic mean over directions.", "The distance to the next band is the least at one k-point, among the states within 0.1 eV of the edge.", "Values are capped at 50 mₑ. A heavier mass is only rough, and the interpolation's noise can make it far too light.", "The remaining notes are on the crystal's structure and ground state.", "The gap in r²SCAN is typically 20 to 30% too narrow, by our tests."], "caution": "The crystal's structure or ground state is in some doubt; see the notes after the results.", "structure": {"cell": {"a": 13.04, "c": 5.248}, "sites": [["Si", "16l", 0.1187, 0.2897, 0], ["O", "8h", 0.1865, 0.1865, 0], ["O", "8i", 0.2571, 0, 0], ["O", "16k", 0.143, 0.643, 0.25]], "relaxed_in": "r²SCAN", "starting_structure": "a calculated one from the Alexandria database"}, "values": {"electron_mass_mₑ": 0.63, "electron_masses_by_direction_mₑ": {"in the ab plane": 0.65, "along c": 0.6}, "electron_density_of_states_mass_mₑ": 0.63, "effective_density_of_conduction_states_at_300_K_per_cm3": 1.2e+19, "conduction_bottom_at": "Γ", "distance_to_the_next_conduction_band_eV": 1.45, "hole_mass_mₑ": 3.2, "hole_masses_by_direction_mₑ": {"in the ab plane": "over 50", "along c": 1.1}, "hole_density_of_states_mass_mₑ": 6.8, "effective_density_of_valence_states_at_300_K_per_cm3": 4.5e+20, "valence_top_at": "Γ", "distance_to_the_next_valence_band_eV": 0.07}, "measured": ["Measured on SiO2 (amorphous): electron mass 0.5 m_e (film, tunnelling effective mass, thermally grown thin oxide, Fowler-Nordheim tunnelling)."], "ground_state": {"method": "r²SCAN", "program": "dft", "energy_above_hull_meV_per_atom": 18, "magnetic_order": "none"}, "notes_on_the_results": {"notes": ["Holes, whose edge lies at Γ: 210 mₑ in the ab plane and 1.07 along c, with a harmonic mean of 3.17. Their density-of-states mass, with all bands and valleys, is 6.81 mₑ. At the edge's own wavevector, the next band lies 0.15 eV lower. Among the states within 0.1 eV of the edge, that vertical distance falls to about 0.07 eV.", "The remaining notes are on the crystal's structure and ground state.", "The crystal lies 18 meV per atom above another structure of this formula, a measured one (COD 9005017) in space group P3_221."]}, "run_times": {"this_property": ["r²SCAN single point with band energies, 5 runs (24 atoms, 24 k-points): from 9 s (bands at 26 k-points) to 32 s (bands at 320 k-points) on 16 vCPUs (Intel Xeon), summing to 1.8 min.", "BoltzTraP2, band interpolation and Boltzmann transport (24 atoms, 7 bands, 266 irreducible k-points): 4 s on 4 vCPUs (Intel Xeon).", "Together these used 29 vCPU-minutes."]}}